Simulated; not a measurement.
{"molecule": "Si(NMe2)4", "what": "How tetrakis(dimethylamino)silane ionises, takes up an electron and breaks into ions, in the gas", "formula": "C8H24N4Si", "ligands": {"NMe2": "dimethylamido"}, "about": "Each species is calculated as one molecule in vacuum, in its lowest form found. Molecules are chosen to fill series, and some have never been made.", "series": ["The ions of M(NMe2)4, in the gas", "The ions of Si(NMe2)3X, in the gas", "The ions of SiX4, in the gas", "The ions of SiH₄₋ₙ(NMe2)ₙ, in the gas", "The ions of SiMe₄₋ₙ(NMe2)ₙ, in the gas", "The ions of SiEt₄₋ₙ(NMe2)ₙ, in the gas", "The ions of SiF₄₋ₙ(NMe2)ₙ, in the gas", "The ions of SiCl₄₋ₙ(NMe2)ₙ, in the gas", "The ions of SiBr₄₋ₙ(NMe2)ₙ, in the gas", "The ions of SiI₄₋ₙ(NMe2)ₙ, in the gas", "The ions of Si(NH2)₄₋ₙ(NMe2)ₙ, in the gas", "The ions of Si(NMe2)ₙ, in the gas", "The ions of Si(NMe2)₄₋ₙ(OH)ₙ, in the gas", "The ions of Si(NMe2)₄₋ₙ(OMe)ₙ, in the gas", "The ions of Si(NMe2)₄₋ₙ(OEt)ₙ, in the gas", "Ions by the loss of NMe2 from M(NMe2)4, in the gas", "Ions by the loss of NMe2 from Si(NMe2)3X, in the gas", "Ions by the loss of X from Si(NMe2)3X, in the gas", "Ions by the loss of X from SiX4, in the gas", "Ions by the loss of NMe2 from SiH₄₋ₙ(NMe2)ₙ, in the gas", "Ions by the loss of NMe2 from SiMe₄₋ₙ(NMe2)ₙ, in the gas", "Ions by the loss of NMe2 from SiF₄₋ₙ(NMe2)ₙ, in the gas", "Ions by the loss of NMe2 from SiCl₄₋ₙ(NMe2)ₙ, in the gas", "Ions by the loss of NMe2 from Si(NMe2)ₙ, in the gas", "Ions by the loss of NMe2 from Si(NMe2)₄₋ₙ(OMe)ₙ, in the gas"], "method": {"program": "PySCF 2.15.1, with density fitting. Our own code converges most of its orbitals, by direct minimisation, moves the atoms, and does some of its sums in a faster order.", "structures": "Relaxed in ωB97X-D3(BJ) and def2-TZVP (def2-SVP on C and H past 12 atoms), with core potentials beyond Kr, and with diffuse s and p functions for an anion. Differences of its forces gave the harmonic vibrations. Hirshfeld's charges and spins rest on spherical, spin-restricted Hartree–Fock atoms in their ground configurations, with fractional fillings.", "search": "A neutral's shapes, conformers and spins were searched with the learned potential OrbMol-v2, and then with DFT. Each ion was relaxed in its likely spins, first in def2-SVP, from the neutral's structure, from forms that the potential proposed and, with up to 8 atoms, from stretched and bent ones. NMe2⁺ also started with a hydrogen moved on to the radical's N, O or S. An ion is given in the lowest form that any start reached, even if its bonds changed. Other isomers weren't searched for, and may lie lower.", "energies": "Differences of single points on those structures, with all electrons and scalar relativity (X2C), in x2c-TZVPPall with diffuse s, p and d functions (on H, x2c-TZVPall with a diffuse s). Each electronic state is the lowest found in ωB97X-D3(BJ), and the other methods start from it. Open shells are unrestricted, and so is a singlet where that was found to lower it. The main method is ωB97M-V, whose VV10 term is added after convergence, and B2GP-PLYP is a double hybrid. Each species has the spin that is lowest in ωB97M-V, unless all three other functionals put another lower. PBE0, and r²SCAN more so, tend to spread a hole or an extra electron too widely, which makes such ions too stable. An anion counts only if it holds its electron, in ωB97M-V and at its own structure, since the energy of one that doesn't depends on the basis.", "shared_terms": "Every method's value includes the same spin–orbit shift, from two-component X2C with Boettger's screening, in a split-valence basis, with 30% exact and 70% non-collinear Slater exchange, whose spin part is scaled where a transition metal's spin would otherwise change. In tests that scaling itself lowered a state by up to 0.14 eV (2% of an ionisation energy), and which states had it isn't recorded. The shift can also miss much of a degenerate level's lowering, which matters most in small radicals of heavy metals. Adiabatic values and thresholds are for 0 K, with the same unscaled zero-point energies. Vertical ones have none. An affinity is positive where the anion lies below the neutral.", "neutrals_whose_search_was_refined_in_PBE0-D3(BJ)_in_dft": ["Si(NMe2)4", "Si(NMe2)3", "NMe2"]}, "checks_against_measurements": ["On 58 measured vertical ionisation energies of main-group molecules (all closed-shell, and mostly halides, hydrides and organics), ωB97M-V is off by a mean of 0.14 eV (1.3%), which passes the limit of 3% that was set beforehand, as do its trends. It had no case like this one, so this counts as unchecked.", "On 34 measured adiabatic ionisation energies of main-group molecules (mostly small hydrides, halides and alkyls, and none of Ga, In, Sn or Zn), ωB97M-V is off by a mean of 0.16 eV (1.6%), which passes the limit of 3% that was set beforehand, as do its trends. It had no case like this one, so this counts as unchecked.", "On 16 measured thresholds of dissociative ionisation (of halomethanes, three hydrides and three carbonyls), ωB97M-V is off by a mean of 0.25 eV (2.1%), which passes the limit of 3% that was set beforehand, as do its trends. It had no case like this one, so this counts as unchecked.", "Vertical affinities and the other thresholds have no check of their own."], "check_of_the_search": "120 of these molecules, of up to 25 atoms, were drawn at random and calculated again from other starts, with twice the search. Of 63 main-group ones, 59 kept their ionisation energies and adiabatic affinity within 0.05 eV (about 0.5% of an ionisation energy), and in 1 a value changed by over 0.2 eV or only one search found the ion. Of 57 with a transition metal, 54 kept their ionisation energies and adiabatic affinity within 0.05 eV (about 0.5% of an ionisation energy), and in none a value changed by over 0.2 eV or only one search found the ion.", "check_in_a_second_code": "Psi4 1.11 repeated ωB97M-V's single points for 56 small molecules drawn at random, from its own first guess and with no search for the electronic state. Of 99 adiabatic ionisation energies and affinities, 88 agree within 0.02 eV (about 0.2% of an ionisation energy, or 1% of an affinity), and 9 differ by over 0.1 eV. In 8 of those Psi4's total energies are the higher, as they would be if it stopped in a higher state. The median difference is 0.3 meV. ", "ionisation": {"vertical_ionisation_energy": {"eV": {"ωB97M-V": 7.78, "PBE0-D3(BJ)": 7.23, "r²SCAN-D4": 6.87, "B2GP-PLYP-D3(BJ)": 7.41}, "agreement": "They agree on its sign, and span 0.91 eV (12% of ωB97M-V's).", "of_which_eV": {"spin–orbit": 0.0}}, "adiabatic_ionisation_energy": {"eV": {"ωB97M-V": 7.28, "PBE0-D3(BJ)": 6.97, "r²SCAN-D4": 6.76, "B2GP-PLYP-D3(BJ)": 7.11}, "agreement": "They agree on its sign, and span 0.52 eV (7% of ωB97M-V's).", "of_which_eV": {"zero-point": -0.01, "spin–orbit": 0.0}}, "the_ion's_relaxation_from_the_neutral's_structure_in_ωB97M-V_eV": -0.49, "the_orbital_that_is_emptied_in_ωB97M-V": {"percent_on": {"N 2p": 77, "H 1s": 18}, "rms_radius_Å": 2.4, "without_that_electron_it_is_a": "doublet"}}, "attachment": {"notes": ["At the neutral's structure, Si(NMe2)4⁻ isn't bound in these calculations, so no vertical affinity is given.", "No form of Si(NMe2)4⁻ was found that holds its electron and lies less than 1 eV above Si(NMe2)4, in ωB97X-D3(BJ) and without zero-point energy."]}, "breaking": {"a_threshold_is": "The least energy that an electron has to bring, for two parts at rest in their lowest forms. An ion can appear later than that, since no barrier or rate of breaking is calculated, and attachment happens only at the molecule's resonances, which aren't calculated either. A negative threshold means that the step gives out energy. To break a bond into neutrals or an ion pair, an electron usually has to excite the molecule first, which can take several eV more than the energy given. Only the breaks that are listed were calculated, and another, such as one within a ligand or the loss of H2 or HX, may need less.", "breaks": [{"parts": [{"species": "Si(NMe2)3", "name": "tris(dimethylamido)silicon", "spins": {"Si(NMe2)3": "doublet", "Si(NMe2)3⁺": "singlet", "Si(NMe2)3⁻": "singlet"}, "in_ωB97M-V_eV": {"adiabatic ionisation energy": 4.78, "adiabatic electron affinity": 1.13}}, {"species": "NMe2", "name": "dimethylaminyl radical", "spins": {"NMe2": "doublet", "NMe2⁺": "singlet", "NMe2⁻": "singlet"}, "in_ωB97M-V_eV": {"adiabatic ionisation energy, to NMe2⁺ (rearranged)": 5.76, "adiabatic electron affinity": 0.47}, "notes": ["NMe2⁺ has 1 stretched or broken C–H bond (1.97 Å) and 1 new N–H contact at a bonding distance (1.02 Å).", "In the search's def2-SVP, the lowest form with the neutral's bonds is a triplet 3.2 eV higher, which may not be a minimum."]}], "thresholds": [{"bond dissociation energy at 0 K": "Si(NMe2)4 → Si(NMe2)3 + NMe2", "eV": {"ωB97M-V": 4.31, "PBE0-D3(BJ)": 3.98, "r²SCAN-D4": 3.8, "B2GP-PLYP-D3(BJ)": 4.2}, "agreement": "They agree on its sign, and span 0.51 eV (12% of ωB97M-V's).", "of_which_eV": {"zero-point": -0.2, "spin–orbit": 0.0}}, {"dissociative ionisation": "e⁻ + Si(NMe2)4 → Si(NMe2)3⁺ + NMe2 + 2 e⁻", "eV": {"ωB97M-V": 9.09, "PBE0-D3(BJ)": 8.97, "r²SCAN-D4": 8.82, "B2GP-PLYP-D3(BJ)": 9.0}, "agreement": "They agree on its sign, and span 0.27 eV (3% of ωB97M-V's).", "of_which_eV": {"zero-point": -0.08, "spin–orbit": 0.0}, "dissociation_energy_of_Si(NMe2)4⁺_into_these_in_ωB97M-V_eV": 1.81}, {"dissociative ionisation": "e⁻ + Si(NMe2)4 → Si(NMe2)3 + NMe2⁺ (rearranged) + 2 e⁻", "eV": {"ωB97M-V": 10.07, "PBE0-D3(BJ)": 9.87, "r²SCAN-D4": 9.8, "B2GP-PLYP-D3(BJ)": 9.93}, "agreement": "They agree on its sign, and span 0.27 eV (3% of ωB97M-V's).", "of_which_eV": {"zero-point": -0.06, "spin–orbit": 0.0}, "dissociation_energy_of_Si(NMe2)4⁺_into_these_in_ωB97M-V_eV": 2.79}, {"dissociative attachment": "e⁻ + Si(NMe2)4 → Si(NMe2)3⁻ + NMe2", "eV": {"ωB97M-V": 3.18, "PBE0-D3(BJ)": 3.09, "r²SCAN-D4": 2.94, "B2GP-PLYP-D3(BJ)": 3.27}, "agreement": "They agree on its sign, and span 0.33 eV (10% of ωB97M-V's).", "of_which_eV": {"zero-point": -0.29, "spin–orbit": 0.0}}, {"dissociative attachment": "e⁻ + Si(NMe2)4 → Si(NMe2)3 + NMe2⁻", "eV": {"ωB97M-V": 3.85, "PBE0-D3(BJ)": 3.59, "r²SCAN-D4": 3.4, "B2GP-PLYP-D3(BJ)": 3.74}, "agreement": "They agree on its sign, and span 0.45 eV (12% of ωB97M-V's).", "of_which_eV": {"zero-point": -0.28, "spin–orbit": 0.0}}, {"ion pair": "e⁻ + Si(NMe2)4 → Si(NMe2)3⁺ + NMe2⁻ + e⁻", "eV": {"ωB97M-V": 8.63, "PBE0-D3(BJ)": 8.57, "r²SCAN-D4": 8.42, "B2GP-PLYP-D3(BJ)": 8.54}, "agreement": "They agree on its sign, and span 0.21 eV (2% of ωB97M-V's).", "of_which_eV": {"zero-point": -0.15, "spin–orbit": 0.0}}]}], "notes": ["In ωB97M-V the lowest dissociative ionisation here is e⁻ + Si(NMe2)4 → Si(NMe2)3⁺ + NMe2 + 2 e⁻, at 9.09 eV. It's the lowest in the other methods too.", "In ωB97M-V the lowest dissociative attachment here is e⁻ + Si(NMe2)4 → Si(NMe2)3⁻ + NMe2, at 3.18 eV. It's the lowest in the other methods too."]}, "structures": [{"species": "Si(NMe2)4", "spin": "singlet", "in_ωB97X-D3(BJ)": {"parts": [{"part": "Si", "count": 1, "Hirshfeld_charge_e": 0.46}, {"part": "NMe2", "count": 4, "distances_Å": {"Si–N": 1.721}, "Hirshfeld_charge_e": -0.12}], "angles_degrees": {"N–Si–N": [105, 112]}, "zero_point_energy_eV": 9.106, "atoms_Å": "Si 0.000 0.000 0.000; C -1.864 -1.041 1.772; N -0.990 0.053 1.407; C -1.251 1.266 2.153; H -1.800 -1.253 2.856; H -1.577 -1.957 1.237; H -2.926 -0.827 1.539; H -2.303 1.600 2.048; H -0.600 2.079 1.802; H -1.064 1.120 3.235; C -0.389 0.282 -2.751; N -0.840 0.542 -1.401; C -1.887 1.539 -1.330; H -1.204 -0.138 -3.373; H -0.037 1.204 -3.257; H 0.440 -0.439 -2.746; H -2.750 1.251 -1.960; H -2.248 1.644 -0.299; H -1.544 2.534 -1.676; C 2.002 1.008 1.666; N 1.341 1.010 0.378; C 2.086 1.712 -0.645; H 2.107 2.035 2.066; H 3.022 0.576 1.609; H 1.425 0.418 2.392; H 1.511 1.753 -1.579; H 3.060 1.228 -0.863; H 2.297 2.753 -0.336; C -0.362 -2.556 -1.067; N 0.489 -1.605 -0.384; C 1.666 -2.210 0.202; H -0.682 -3.381 -0.399; H 0.161 -3.018 -1.927; H -1.265 -2.058 -1.446; H 2.317 -1.440 0.639; H 1.412 -2.936 1.000; H 2.255 -2.751 -0.562"}}, {"species": "Si(NMe2)4⁺", "spin": "doublet", "⟨S²⟩_in_ωB97M-V": 0.76, "starts_relaxed": {"by the learned potential": 34, "by DFT": 3}, "in_ωB97X-D3(BJ)": {"parts": [{"part": "Si", "count": 1, "Hirshfeld_charge_e": 0.5, "Hirshfeld_spin": 0.01}, {"part": "NMe2", "count": 2, "distances_Å": {"Si–N": 1.754}, "Hirshfeld_charge_e": 0.24, "Hirshfeld_spin": 0.5}, {"part": "NMe2", "count": 2, "distances_Å": {"Si–N": 1.688}, "Hirshfeld_charge_e": 0.01, "Hirshfeld_spin": 0.0}], "angles_degrees": {"N–Si–N": [95, 109, 122]}, "zero_point_energy_eV": 9.095, "atoms_Å": "Si 0.000 0.000 0.000; C 2.253 1.059 1.286; N 0.804 0.981 1.212; C 0.112 2.059 1.898; H 2.608 2.029 0.893; H 2.572 0.989 2.339; H 2.713 0.245 0.714; H 0.360 2.030 2.972; H -0.972 1.962 1.774; H 0.439 3.039 1.506; C 0.826 -2.047 -1.609; N 0.956 -1.352 -0.330; C 1.433 -2.211 0.750; H 0.404 -1.380 -2.376; H 0.166 -2.929 -1.528; H 1.812 -2.390 -1.965; H 0.788 -3.098 0.881; H 2.458 -2.562 0.543; H 1.450 -1.665 1.706; C -2.634 -0.379 -0.647; N -1.638 -0.122 0.390; C -2.042 -0.597 1.712; H -2.261 -0.067 -1.634; H -3.561 0.184 -0.442; H -2.892 -1.451 -0.707; H -1.239 -0.439 2.447; H -2.934 -0.052 2.063; H -2.283 -1.675 1.702; C -0.687 2.320 -1.410; N 0.193 1.169 -1.290; C 1.442 1.295 -2.022; H -0.979 2.451 -2.466; H -0.166 3.240 -1.091; H -1.588 2.182 -0.802; H 2.074 0.415 -1.862; H 1.989 2.201 -1.703; H 1.228 1.397 -3.100"}}], "run_times": ["ωB97X-D3(BJ) relaxations of a neutral species, with its vibrations, and its single points in four functionals and with spin–orbit coupling, and its ions at that structure, its Hartree–Fock orbitals and its dipole in small fields, in PySCF, 2 runs (28 to 37 atoms): 2,787 to 4,231 s each on 16 vCPUs (AMD EPYC).", "search over the ions' shapes, conformers and spins, with the learned potential OrbMol-v2, 3 runs (9 to 37 atoms): 78 to 433 s each on 4 vCPUs (AMD EPYC).", "ωB97X-D3(BJ) relaxations of a cation, with its vibrations, and its single points in four functionals and with spin–orbit coupling, in PySCF, 2 runs (28 to 37 atoms): 1,251 to 5,995 s each on 16 vCPUs (AMD EPYC).", "ωB97X-D3(BJ) relaxations of an anion, in PySCF (37 atoms): 814 s on 16 vCPUs (AMD EPYC).", "ωB97X-D3(BJ) relaxations of an anion, with its vibrations, and its single points in four functionals and with spin–orbit coupling, in PySCF (28 atoms): 1,355 s on 16 vCPUs (AMD EPYC).", "ωB97X-D3(BJ) relaxations of a neutral species, with its vibrations, and its single points in four functionals and with spin–orbit coupling, and its ions at that structure, its Hartree–Fock orbitals and its dipole in small fields, in PySCF (9 atoms): 333 s on 4 vCPUs (AMD EPYC).", "ωB97X-D3(BJ) relaxations of a cation, with its vibrations, and its single points in four functionals and with spin–orbit coupling, in PySCF (9 atoms): 185 s on 4 vCPUs (Intel Xeon).", "ωB97X-D3(BJ) relaxations of an anion, with its vibrations, and its single points in four functionals and with spin–orbit coupling, in PySCF (9 atoms): 236 s on 4 vCPUs (AMD EPYC)."]}